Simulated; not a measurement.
{"formula": "Bi3O3(PO4)", "space_group": "C2/m", "property": "Bader charges", "method": {"name": "r²SCAN, with Bader's analysis of the density", "program": "our DFT code", "known_error": "In our tests on over 100 crystals, our DFT code's and VASP's mean charges of an element differed by 0.01 e in the median, and by about 0.3 e at most, in perchlorates, where our DFT code's match a calculation with all the electrons."}, "notes": ["Sites are numbered by element in the order of the structure's list, and are given only where an element's atoms differ by 0.05 e or more.", "A Bader charge is not an oxidation state: in a salt it's usually smaller, and in an alloy it also counts how the atoms share the space.", "Our own script averages the atoms' charges, and gives any maximum of the density on a bond between two like atoms of a non-metal or metalloid to those atoms.", "The values leave out spin–orbit coupling.", "The remaining notes are on the crystal's structure and ground state.", "With spin–orbit coupling a gap in r²SCAN is usually too narrow, so it needn't be nearer the real one than the gap without."], "caution": "The crystal's structure or ground state is in some doubt; see the notes after the results.", "values": {"mean_charges_e": {"Bi": 2.02, "P": 3.85, "O": -1.41}, "charges_of_unlike_sites_e": {"Bi1": 2.1, "Bi2": 2.01, "Bi3": 2.03, "Bi4": 1.98, "Bi5": 2.02, "O1": -1.25, "O2": -1.54, "O3": -1.54, "O4": -1.53, "O5": -1.54, "O6": -1.53, "O7": -1.54, "O8": -1.24, "O9": -1.52, "O10": -1.55, "O11": -1.55, "O12": -1.25, "O13": -1.25, "O14": -1.26}, "mean_basin_volumes_Å3": {"Bi": 18.5, "P": 2.8, "O": 14.2}}, "structure": {"cell": {"a": 12.803, "b": 13.483, "c": 11.868, "beta": 108.93}, "sites": [["Bi", "4g", 0, 0.1723, 0], ["Bi", "8j", 0.0027, 0.1663, 0.3129], ["Bi", "8j", 0.1492, 0.3383, 0.5539], ["Bi", "8j", 0.1755, 0.3432, 0.2305], ["Bi", "8j", 0.1738, 0.3464, 0.8944], ["P", "4i", 0.178, 0, 0.8761], ["P", "4i", 0.162, 0, 0.2582], ["P", "4i", 0.4798, 0, 0.6753], ["O", "4h", 0, 0.2332, 0.5], ["O", "4i", 0.1077, 0, 0.3573], ["O", "4i", 0.173, 0, 0.7448], ["O", "4i", 0.2998, 0, 0.9599], ["O", "4i", 0.2883, 0, 0.3136], ["O", "4i", 0.3527, 0, 0.6405], ["O", "4i", 0.4643, 0, 0.1893], ["O", "8j", -0.0043, 0.2752, 0.1632], ["O", "8j", 0.0091, 0.4039, 0.6207], ["O", "8j", 0.1227, 0.0955, 0.9002], ["O", "8j", 0.1267, 0.0956, 0.1841], ["O", "8j", 0.1688, 0.2483, 0.7208], ["O", "8j", 0.169, 0.2663, 0.0556], ["O", "8j", 0.1644, 0.2492, 0.3812]], "relaxed_in": "r²SCAN", "starting_structure": "a calculated one from the Alexandria database"}, "ground_state": {"method": "r²SCAN", "program": "our DFT code", "energy_above_hull_meV_per_atom": 0, "magnetic_order": "none"}, "notes_on_the_results": {"notes": ["The basins leave out 2% of the cell, where the density is under 0.001 electrons per bohr³.", "The remaining notes are on the crystal's structure and ground state.", "The crystal's relaxation moved far from the starting structure.", "The ground state's band edges weren't searched for again with spin–orbit coupling, so its gap with that may be too wide.", "Without spin–orbit coupling, a wide gap in r²SCAN of an oxide of Bi is typically within about 10% of the measured edge of absorption."]}, "run_times": {"this_property": ["Our DFT code, r²SCAN single point with Bader charges (66 atoms, 45 k-points): 99 s on 16 vCPUs (Intel Xeon)."]}}